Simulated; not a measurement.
{"formula": "Tl3Bi2SbTe6", "space_group": "C2/m", "property": "Bader charges", "method": {"name": "r²SCAN+rVV10, with Bader's analysis of the density", "program": "our DFT code", "known_error": "In our tests on over 100 crystals, our DFT code's and VASP's mean charges of an element differed by 0.01 e in the median, and by about 0.3 e at most, in perchlorates, where our DFT code's match a calculation with all the electrons."}, "notes": ["A Bader charge is not an oxidation state: in a salt it's usually smaller, and in an alloy it also counts how the atoms share the space.", "Our own script averages the atoms' charges, and gives any maximum of the density on a bond between two like atoms of a non-metal or metalloid to those atoms.", "The values leave out spin–orbit coupling.", "The remaining notes are on the crystal's structure and ground state.", "The ground state's two gaps alone don't show whether spin–orbit coupling has inverted the bands.", "Without spin–orbit coupling, the gap in r²SCAN+rVV10 of a compound of Pb, Bi or Po can be far wider than the real one, as it is in PbTe and Bi₂Te₃.", "With spin–orbit coupling a gap in r²SCAN+rVV10 is usually too narrow, unless the bands are inverted, so it needn't be nearer the real one than the gap without."], "values": {"mean_charges_e": {"Tl": 0.44, "Bi": 0.82, "Sb": 0.66, "Te": -0.6}, "mean_basin_volumes_Å3": {"Tl": 31.3, "Bi": 27.1, "Sb": 25.8, "Te": 39.4}}, "structure": {"cell": {"a": 7.783, "b": 13.482, "c": 8.245, "beta": 108.33}, "sites": [["Tl", "2a", 0, 0, 0], ["Tl", "4g", 0, 0.33, 0], ["Bi", "4h", 0, 0.1662, 0.5], ["Sb", "2d", 0, 0.5, 0.5], ["Te", "4i", 0.2478, 0, 0.7259], ["Te", "8j", 0.238, 0.3362, 0.7233]], "relaxed_in": "r²SCAN+rVV10", "starting_structure": "a calculated one from the Alexandria database"}, "ground_state": {"method": "r²SCAN+rVV10", "program": "our DFT code", "energy_above_hull_meV_per_atom": 1, "magnetic_order": "none"}, "run_times": {"this_property": ["Our DFT code, r²SCAN+rVV10 single point with Bader charges (12 atoms, 100 k-points): 14 s on 16 vCPUs (AMD EPYC)."]}}